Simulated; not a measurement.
{"material": "amorphous SiO₂/largely crystalline HfO₂ with an oxide layer of 50% B and 50% Sc", "family": "dipole layers between amorphous silica and largely crystalline hafnia", "design": {"dopant": "B", "codopant": "Sc", "share": 50}, "added_cations_1e14_per_cm2": {"B": 3.63, "Sc": 3.63}, "method": "Learned potentials made this structure. NEP89 quenched the two films, and PET-MAD relaxed them, and then, with every mass set to 25 u, melted the middle of the stack at 5000 K, held it at 3200 K for 4.5 ps, cooled it to 1400 K in 9 ps and then to 100 K, and relaxed it. r²SCAN at 500 eV (PAW, Γ point, dipole correction) then relaxed it for up to 12 steps, towards 0.12 eV/Å. Atoms tagged 0 stayed where the potentials put them, and those tagged 2 moved as one body. The undoped stacks' and crystalline oxides' values were calculated beforehand in the DFT code, with the same PAW files. A threshold shift is the vacuum step of a blank, which is the same stack with a layer of HfO₂, less this stack's.", "check_against_measurements": "This method missed its check: for six elements, differences between mean shifts were 0.32 V off, where 0.25 was allowed and predicting no change gives 0.44. That supports a large change's direction, and not its size. The other quantities are unchecked. No measured shift was compared for B. Measured with Sc alone, in other stacks: −0.05 V for a whole film of its oxide, with fixed charge taken out (Adachi et al., ECS Transactions 11(4), 157, 2007).", "limits": "There is no silicon channel, gate metal or fixed charge, and the layer was put at the interface by hand. The potentials have no explicit long-range electrostatics. PET-MAD's energies favour large dipoles more than r²SCAN's do, so it probably exaggerates differences between layers. The slab's free faces can set its gap. The melt's height is fixed by an assumed volume for each oxide, which the added thickness mostly repeats.", "note": "This is one small glass. Its step scatters from glass to glass by 0.6 to 1.2 V, depending on the layer, so only the mean of many is a prediction. A state's shares are as the DFT code divides it among the atoms, and another division would give other shares.", "zero_of_the_shifts": "The blank only adds HfO₂ to HfO₂, which should shift nothing, yet its vacuum step lies 0.26 ± 0.05 V from that of the stack with no layer, for an unknown cause. So the zero of these shifts is unsure by about that much, and those from the blank were mostly more negative than the measured ones. This layer's mean shift is negative from the blank and positive from the stack with no layer, so the calculation doesn't show which way it moves a threshold.", "threshold_shift_of_all_cells_V": {"mean": -0.208, "standard_error": 0.075, "cells": 126, "mean_from_the_stack_with_no_layer": 0.061}, "r2SCAN": {"vacuum_step_hafnia_less_silica_eV": -1.412, "slab_gap_eV": 4.284, "highest_filled_state_shares": {"Si": 0.0, "O": 0.95, "Hf": 0.05, "Sc": 0.0, "B": 0.0}, "lowest_empty_state_shares": {"Si": 0.0, "O": 0.42, "Hf": 0.55, "Sc": 0.02, "B": 0.0}, "threshold_shift_V": 0.016, "largest_force_left_eV_per_angstrom": 0.05, "dopants": {"B": {"effective_coordination_number": 2.88, "oxygen_bond_angstrom": 1.358, "share_of_its_oxygens_on_Si": 0.58, "share_of_its_oxygens_on_Hf": 0.25}, "Sc": {"effective_coordination_number": 4.64, "oxygen_bond_angstrom": 2.049, "share_of_its_oxygens_on_Si": 0.22, "share_of_its_oxygens_on_Hf": 0.67}}, "Si_O_Si_bridges": 42, "oxygens_on_one_Si": 12, "O_O_bonds": 0}, "structure_from_the_learned_potentials": {"cell_angstrom": [10.5, 10.5, 29.0], "elements": "Si O O Si O O O O O O O O O O Si O O O O Si O Si O Si O O O Si O O Si O Si Si O O O O O Si O O Si Si Si Si Si O O O O O O Si Si O O O Si Si Si Si O O O O O O Si Si O O O O Hf O O Hf Hf O O Hf O O O O O Hf Hf O O Hf Hf O O Hf O O O O O Hf O O O Hf Hf Hf O O Hf O O O Hf O O O O O O O O Hf O Hf Hf Hf Hf O O O O O O O O Hf Hf Hf Hf O O O O Sc O O O B O Sc O B O O O O Sc O Sc O B B", "tags": "10011111001101001000000010101101100110010001010000011001001111001111100122122122222111111222112121112121222112121222112211221121211122121222111111111111111111111111", "positions_angstrom": [[5.989, 5.62, 9.994], [6.033, 1.217, 6.507], [3.886, 8.082, 8.823], [4.477, 5.427, 12.65], [0.397, 8.979, 12.213], [2.625, 7.604, 12.29], [9.736, 0.543, 10.334], [6.835, 4.342, 10.545], [4.447, 2.524, 8.233], [1.002, 2.716, 5.47], [5.178, 4.134, 13.202], [8.03, 2.1, 11.629], [8.086, 0.843, 8.192], [1.556, 8.137, 10.001], [3.244, 1.565, 8.763], [6.092, 9.52, 8.039], [3.189, 7.614, 15.003], [9.304, 9.105, 8.241], [6.905, 5.936, 6.235], [1.547, 9.244, 6.074], [5.449, 5.414, 8.486], [9.769, 4.477, 8.702], [0.288, 3.91, 7.602], [2.596, 6.413, 6.197], [7.883, 9.436, 10.346], [10.462, 9.365, 5.794], [9.161, 4.502, 11.833], [6.982, 0.121, 7.209], [5.022, 6.746, 13.634], [4.802, 5.791, 11.109], [2.14, 1.703, 6.085], [0.738, 6.157, 12.285], [6.698, 7.205, 13.762], [4.805, 9.402, 9.01], [7.857, 9.764, 6.141], [8.974, 3.317, 9.491], [2.893, 5.394, 12.963], [8.753, 5.523, 8.012], [1.642, 5.239, 5.599], [3.302, 1.106, 11.801], [5.622, 3.816, 6.334], [9.032, 7.354, 6.178], [8.516, 5.862, 6.448], [10.272, 9.461, 13.643], [4.952, 2.414, 6.683], [9.319, 1.081, 11.845], [9.152, 8.893, 6.606], [4.192, 6.049, 6.177], [2.104, 0.169, 5.533], [2.278, 7.878, 5.492], [9.487, 4.816, 5.587], [3.07, 1.838, 10.331], [2.714, 10.099, 11.547], [5.515, 5.344, 6.85], [2.284, 7.912, 8.574], [5.376, 9.216, 10.525], [2.138, 6.531, 7.752], [2.01, 1.713, 7.721], [8.781, 10.257, 9.274], [1.813, 8.762, 11.487], [0.167, 4.941, 11.389], [8.194, 3.558, 10.907], [3.814, 0.082, 8.601], [1.738, 9.137, 7.677], [0.106, 5.326, 9.817], [2.332, 2.018, 12.749], [6.819, 7.014, 9.959], [4.719, 1.179, 12.527], [6.76, 8.395, 10.817], [0.465, 4.179, 6.012], [3.65, 2.209, 5.735], [0.988, 9.946, 14.606], [7.295, 10.096, 23.464], [2.047, 3.085, 23.481], [8.325, 8.302, 16.064], [2.048, 10.089, 23.469], [4.491, 6.582, 23.53], [2.3, 8.405, 19.315], [5.92, 3.085, 21.99], [9.735, 3.089, 23.527], [7.295, 3.092, 23.457], [0.675, 10.09, 21.997], [9.737, 6.592, 23.521], [3.518, 3.049, 19.576], [1.171, 1.323, 17.749], [6.426, 8.375, 17.672], [0.997, 3.049, 19.841], [7.396, 4.841, 19.432], [10.016, 6.234, 18.369], [2.047, 6.592, 23.48], [4.491, 3.08, 23.525], [0.677, 3.091, 22.006], [2.407, 4.811, 19.373], [9.508, 8.307, 14.5], [10.06, 4.84, 21.712], [5.06, 10.055, 18.194], [2.084, 8.337, 21.518], [8.864, 10.298, 16.31], [9.11, 8.599, 18.276], [3.378, 6.653, 19.468], [7.332, 8.339, 21.512], [4.842, 6.656, 17.958], [10.058, 8.341, 21.706], [3.95, 4.806, 17.922], [2.087, 4.842, 21.524], [8.59, 8.34, 23.094], [3.339, 1.332, 23.103], [7.973, 1.583, 16.566], [8.585, 6.568, 19.754], [7.333, 4.847, 21.508], [2.333, 1.389, 19.436], [4.49, 10.082, 23.528], [9.11, 0.015, 13.06], [9.736, 10.09, 23.52], [8.586, 1.34, 23.091], [7.33, 1.34, 21.506], [3.463, 10.109, 19.571], [6.112, 6.563, 19.647], [10.059, 1.343, 21.707], [4.804, 1.333, 21.706], [9.109, 1.438, 18.312], [9.197, 4.409, 18.817], [4.809, 4.836, 21.715], [3.339, 8.332, 23.103], [3.82, 1.355, 17.835], [7.472, 8.243, 19.425], [8.587, 4.84, 23.095], [10.292, 10.312, 18.037], [5.921, 10.086, 21.995], [0.892, 6.762, 19.794], [6.264, 1.25, 17.57], [0.825, 10.108, 19.821], [2.083, 1.345, 21.518], [4.807, 8.334, 21.712], [1.251, 3.751, 11.547], [7.297, 6.591, 23.474], [9.151, 3.253, 16.363], [0.678, 6.59, 22.003], [5.926, 6.586, 22.0], [3.342, 4.833, 23.108], [5.046, 3.098, 18.115], [6.183, 9.845, 19.811], [8.806, 6.409, 16.707], [6.144, 3.277, 19.796], [0.029, 1.961, 12.407], [10.424, 3.036, 17.997], [4.262, 2.438, 15.83], [6.965, 7.924, 12.346], [6.726, 8.322, 14.923], [3.908, 1.282, 16.404], [6.576, 4.531, 17.535], [2.352, 9.178, 15.792], [1.039, 4.898, 17.884], [1.21, 2.588, 12.236], [1.24, 8.803, 17.53], [7.487, 5.889, 14.202], [5.005, 6.371, 15.972], [6.976, 2.674, 15.123], [7.742, 4.621, 15.73], [3.833, 8.406, 17.761], [5.276, 2.407, 14.007], [3.894, 0.012, 15.955], [4.321, 6.937, 14.981], [2.065, 6.396, 12.534]]}, "structure_after_r2SCAN": {"cell_angstrom": [10.5, 10.5, 29.0], "elements": "Si O O Si O O O O O O O O O O Si O O O O Si O Si O Si O O O Si O O Si O Si Si O O O O O Si O O Si Si Si Si Si O O O O O O Si Si O O O Si Si Si Si O O O O O O Si Si O O O O Hf O O Hf Hf O O Hf O O O O O Hf Hf O O Hf Hf O O Hf O O O O O Hf O O O Hf Hf Hf O O Hf O O O Hf O O O O O O O O Hf O Hf Hf Hf Hf O O O O O O O O Hf Hf Hf Hf O O O O Sc O O O B O Sc O B O O O O Sc O Sc O B B", "tags": "10011111001101001000000010101101100110010001010000011001001111001111100122122122222111111222112121112121222112121222112211221121211122121222111111111111111111111111", "positions_angstrom": [[5.957, 5.66, 9.98], [6.033, 1.217, 6.507], [3.886, 8.082, 8.823], [4.363, 5.477, 12.548], [0.22, 8.951, 12.13], [2.469, 7.625, 12.272], [9.72, 0.577, 10.32], [6.763, 4.368, 10.535], [4.447, 2.524, 8.233], [1.002, 2.716, 5.47], [5.069, 4.184, 13.088], [7.926, 2.103, 11.557], [8.086, 0.843, 8.192], [1.488, 8.101, 9.965], [3.244, 1.565, 8.763], [6.092, 9.52, 8.039], [2.978, 7.614, 14.894], [9.304, 9.105, 8.241], [6.905, 5.936, 6.235], [1.547, 9.244, 6.074], [5.449, 5.414, 8.486], [9.769, 4.477, 8.702], [0.288, 3.91, 7.602], [2.596, 6.413, 6.197], [7.874, 9.46, 10.321], [10.462, 9.365, 5.794], [9.057, 4.5, 11.823], [6.982, 0.121, 7.209], [4.847, 6.828, 13.508], [4.72, 5.86, 11.027], [2.14, 1.703, 6.085], [0.604, 6.147, 12.323], [6.512, 7.292, 13.668], [4.805, 9.402, 9.01], [7.857, 9.764, 6.141], [8.929, 3.331, 9.471], [2.788, 5.404, 12.877], [8.753, 5.523, 8.012], [1.642, 5.239, 5.599], [3.171, 1.079, 11.761], [5.622, 3.816, 6.334], [9.032, 7.354, 6.178], [8.516, 5.862, 6.448], [10.063, 9.434, 13.55], [4.952, 2.414, 6.683], [9.208, 1.095, 11.807], [9.152, 8.893, 6.606], [4.192, 6.049, 6.177], [2.104, 0.169, 5.533], [2.278, 7.878, 5.492], [9.487, 4.816, 5.587], [2.992, 1.85, 10.316], [2.55, 10.098, 11.481], [5.515, 5.344, 6.85], [2.284, 7.912, 8.574], [5.356, 9.254, 10.523], [2.138, 6.531, 7.752], [2.01, 1.713, 7.721], [8.785, 10.268, 9.259], [1.659, 8.759, 11.441], [0.068, 4.928, 11.414], [8.115, 3.568, 10.866], [3.814, 0.082, 8.601], [1.738, 9.137, 7.677], [0.086, 5.305, 9.841], [2.212, 1.962, 12.746], [6.801, 7.042, 9.931], [4.598, 1.134, 12.468], [6.74, 8.432, 10.769], [0.465, 4.179, 6.012], [3.65, 2.209, 5.735], [0.764, 9.928, 14.521], [6.998, 10.224, 23.266], [1.75, 3.212, 23.283], [8.056, 8.396, 15.948], [1.75, 10.217, 23.271], [4.193, 6.71, 23.332], [2.01, 8.521, 19.137], [5.622, 3.213, 21.792], [9.437, 3.216, 23.329], [6.997, 3.22, 23.259], [0.377, 10.218, 21.799], [9.439, 6.72, 23.323], [3.232, 3.171, 19.391], [0.909, 1.428, 17.544], [6.15, 8.487, 17.498], [0.718, 3.17, 19.638], [7.121, 4.953, 19.247], [9.734, 6.327, 18.195], [1.75, 6.72, 23.282], [4.193, 3.207, 23.327], [0.379, 3.219, 21.808], [2.121, 4.929, 19.181], [9.264, 8.307, 14.404], [9.762, 4.967, 21.514], [4.779, 10.173, 18.018], [1.786, 8.465, 21.319], [8.607, 10.399, 16.116], [8.832, 8.715, 18.098], [3.095, 6.781, 19.285], [7.034, 8.467, 21.314], [4.561, 6.778, 17.793], [9.76, 8.469, 21.508], [3.666, 4.934, 17.747], [1.789, 4.97, 21.326], [8.292, 8.468, 22.896], [3.042, 1.46, 22.904], [7.711, 1.67, 16.409], [8.298, 6.676, 19.57], [7.036, 4.975, 21.31], [2.047, 1.509, 19.245], [4.193, 10.21, 23.33], [8.922, -0.001, 12.97], [9.439, 10.218, 23.322], [8.289, 1.468, 22.893], [7.033, 1.468, 21.308], [3.178, 10.223, 19.386], [5.828, 6.68, 19.46], [9.761, 1.471, 21.509], [4.506, 1.461, 21.508], [8.855, 1.534, 18.131], [8.925, 4.502, 18.66], [4.511, 4.964, 21.517], [3.042, 8.46, 22.905], [3.539, 1.467, 17.662], [7.194, 8.357, 19.245], [8.289, 4.967, 22.896], [10.041, 10.417, 17.82], [5.623, 10.213, 21.797], [0.607, 6.878, 19.61], [5.988, 1.338, 17.383], [0.533, 10.23, 19.62], [1.786, 1.472, 21.32], [4.509, 8.461, 21.514], [1.13, 3.725, 11.603], [6.999, 6.719, 23.276], [8.881, 3.351, 16.204], [0.38, 6.718, 21.805], [5.628, 6.714, 21.802], [3.045, 4.961, 22.91], [4.755, 3.223, 17.939], [5.902, 9.963, 19.624], [8.49, 6.489, 16.58], [5.856, 3.393, 19.615], [-0.11, 1.948, 12.471], [10.158, 3.148, 17.792], [3.99, 2.576, 15.682], [6.907, 7.989, 12.293], [6.465, 8.43, 14.802], [3.64, 1.406, 16.237], [6.3, 4.613, 17.368], [2.176, 9.207, 15.681], [0.762, 5.016, 17.688], [1.078, 2.555, 12.272], [0.963, 8.884, 17.359], [7.286, 5.97, 14.078], [4.835, 6.424, 15.827], [6.72, 2.751, 14.981], [7.47, 4.702, 15.59], [3.543, 8.528, 17.551], [5.05, 2.449, 13.892], [3.64, 0.144, 15.766], [4.134, 6.983, 14.842], [1.934, 6.407, 12.514]]}, "run_times": ["melt and quench of 2 cells with the learned potential PET-MAD, 64 runs (164 atoms): 2,344 to 6,112 s each on 4 vCPUs (AMD EPYC, Intel Xeon).", "r²SCAN relaxation, 128 runs (164 atoms): 100 to 1,274 s each on 16 vCPUs (AMD EPYC, Intel Xeon).", "HSE06 single point, 4 runs (164 atoms): 484 to 896 s each on 16 vCPUs (AMD EPYC, Intel Xeon)."]}